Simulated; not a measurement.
{"film": "amorphous In–Ga–Zn oxide (In:Ga:Zn = 1:3:2)", "defect": "one H in an oxygen vacancy", "method": "Plane-wave PAW DFT in VASP 6.6.1, with the potentials In_d, Ga_d_GW, Zn, O and H, at 450 eV, in a periodic amorphous cell of about 72 metal atoms, made self-consistent at the one k-point (¼, ¼, ¼). Each run begins with a rough one in PBEsol, which in a charged cell gives a BRMIX warning, as it starts from neutral atoms. Every run is a single point at a structure that r²SCAN relaxed in our DFT code, in a cell that a learned potential had quenched. A defect's structure is a minimum from a search about one site. It needn't be the lowest there, nor its charge the stable one. The cell has one defect for about 100 O, and a uniform background cancels any charge. Its O are matched to the perfect film's by the least movement, which also names any vacant site, and a distance from the defect is from the nearest of that site and its H. r²SCAN and LAK are meta-GGAs, and HSE06 is a screened hybrid. A shift is a core electron's binding energy, as XPS sees it, less its element's mean in the perfect cell. An initial-state shift has no hole, and is that of the depth of r²SCAN's 1s level, for the metals too. A shift with the hole comes from the cost in total energy of taking an electron from one atom's O 1s, In 3d, Ga 2p or Zn 2p shell and out of the cell, while the valence electrons relax, without spin, and the atoms and the other core electrons are held. That cost less the 1s level's depth is set against its mean over eight O, or two atoms of that metal, drawn at random from the perfect cell, and the difference is added to the initial-state shift. A defect's cell is aligned with the perfect one on the levels of the half of the atoms that lie furthest from the defect. The atoms described are any hydroxyl's O, the nearest metal to any H on metal and, where electrons are trapped, the nearby metal or pair of metals whose spheres gain most s electrons in r²SCAN. Beside an H, those must also match the metals that hold the electrons in our DFT code. If that leaves no O or no metal, the most changed one is added, which is that within 4 Å whose 1s level the defect moves most, up or down. In, Ga and Zn count as bonded to O within 2.65, 2.35 and 2.5 Å, and to H within 2.45, 2.2 and 2.25, and H to O within 1.3.", "film's_making": "The film is modelled by 8 cubic, periodic and stoichiometric cells of 168 atoms, with no surface and no hydrogen of their own. A learned potential cooled each from a melt, at 10 K/ps from 1,900 to 700 K, at no pressure. r²SCAN relaxed the cells to zero pressure, though a cube keeps a shear stress of about 1 GPa, and aged them: it put a vacancy (neutral, and +2) or a proton at each O, or a hydride beside each metal atom, relaxed, undid that and relaxed again, and kept any form that was over 0.04 eV lower with no O–O or metal–metal bond. A wider search can still find lower ones. A sputtered or ALD film isn't made so, and its structure may differ.", "known_errors": "An initial-state shift can have the wrong sign beside a defect: in our first 450 or so defects, r²SCAN's hole added 0.4 to 1.0 eV at a hydroxyl, and took 0.3 to 1.0 eV from a metal with trapped electrons, 0.2 ± 0.1 from a hydride's metal and 0.1 ± 0.2 from an O beside a vacancy. Beside a charged defect that was alone, with no free carriers, the shifts would be roughly 0.2 eV higher for each positive charge and lower for each negative one, which can be 100% of them, and that isn't added. The few drawn atoms leave the zero of the shifts with a hole unsure by about 0.04 eV, or 8% of a shift of 0.5 eV. In five defects' cells, a cutoff of 600 eV or four k-points moved r²SCAN's shifts by at most 0.01 eV, or 2% of their mean size. Between gases, such shifts were within about 5% of those of PySCF with all electrons, though each metal had only two or three gases. No larger cell was tried, and no second code has repeated a film.", "lab_check": "Against hydroxyls' measured O 1s shifts in eight crystalline hydroxides and oxyhydroxides, r²SCAN's were 14% (0.16 eV) off on average, mostly too small, which passes our bar of 25%. LAK's and HSE06's were 12% off. In amorphous InGaZnO₄, ZnGa₂O₄ and ZnAl₂O₄, seven separations of O 1s from a metal's line, less the same in that metal's own oxide, were 92% (0.23 eV) off in r²SCAN, which misses that bar, though the sources themselves scatter by 0.1 to 0.3 eV. The shifts of metal–metal bonds in GaSe and InSe had the right sign and were 33% too small, but are too few for a test. No shift at a vacancy or a hydride was checked.", "series": "XPS shifts: single H atoms in oxygen vacancies in amorphous In–Ga–Zn oxide (In:Ga:Zn = 1:3:2)", "cell": {"name": "cell 7, site 155", "atoms_with_no_defect": "In12 Ga36 Zn24 O96", "side_Å": 12.93, "film's_density_g/cm³": 5.48}, "charge": "−1", "hydrogen_is": "H on metal", "metals_about_the_vacant_site_in_the_perfect_film": "Ga3Zn", "atoms_within_4_Å_of_the_defect_or_described_below,_by_their_numbers_in_this_cell,_xyz_in_Å": "the vacant site: -0.49 -0.39 0.24; H 167: 0.00 0.00 0.00; Ga 31: -0.75 1.37 -0.66; Zn 68: 1.81 0.11 -0.36; Ga 34: -1.87 -0.53 1.95; O 141: -2.19 0.93 0.81; Ga 12: -0.99 -2.70 -0.25; O 94: 0.98 1.66 -1.52; O 79: -2.20 -2.08 1.02; O 92: -0.21 -0.96 2.69; O 152: 0.80 -2.67 -0.46; O 119: 2.25 -1.19 1.23; Ga 40: 1.39 0.05 2.49; O 131: 2.16 1.39 1.28; O 163: -1.70 -2.09 -1.84; O 147: -1.93 1.06 -2.05; In 11: -3.60 0.01 -0.72; O 127: -0.81 3.19 -0.14; O 99: 0.44 1.46 3.28; Zn 71: 1.39 3.31 -0.51; O 117: 3.28 -0.08 -1.59; Ga 30: 1.80 -3.09 1.17; In 7: -1.65 -0.53 -3.41; O 150: 0.27 -3.88 1.99; Zn 67: -0.32 -2.75 3.45", "about_this_form": ["A wider search in r²SCAN has since found a lower form at this site and charge.", "In r²SCAN this form's highest filled level lies over the conduction edge or within 0.3 eV of it, so in a larger cell the band may take its electrons.", "Its H is bonded as at charge +1, and metals nearby trap the two further electrons. Except in Ga-rich films with no In, such forms nearly always lie over their site's form at +1 in HSE06, even with the Fermi level at the conduction edge.", "The film doesn't go back once this defect is undone, so its changes include a lasting rearrangement."], "atoms": [{"line": "O 1s of atom 79", "is": "the most changed O within 4 Å", "neighbours_(and_how_many_O_each_metal_has)": "Ga at 1.84 Å (4 O), Ga at 1.86 Å (4 O), Zn at 1.99 Å (4 O)", "from_the_defect_Å": 2.53, "in_the_perfect_film": "Ga at 1.85 Å (5 O), Ga at 1.89 Å (5 O), Zn at 1.92 Å (4 O)", "moved_from_there_Å": 0.1, "initial-state_shift_in_r²SCAN_eV": 0.48, "of_which_the_change_from_the_perfect_film_eV": 0.63, "shift_with_the_hole_eV": {"r²SCAN": 0.42, "LAK": 0.41, "HSE06": 0.38}}, {"line": "Ga 2p of atom 31", "is": "the nearest metal to an H on metal", "neighbours": "O at 1.86, 1.89, 1.95 and 2.11 Å; H at 1.70 Å; nearest metal Zn at 2.87 Å", "from_the_defect_Å": 1.7, "in_the_perfect_film": "O at 1.84, 1.88, 1.90, 2.03 and 2.09 Å; nearest metal Zn at 2.81 Å", "moved_from_there_Å": 0.38, "initial-state_shift_in_r²SCAN_eV": 0.2, "of_which_the_change_from_the_perfect_film_eV": 0.14, "shift_with_the_hole_eV": {"r²SCAN": -0.09, "LAK": -0.06, "HSE06": -0.13}}, {"line": "In 3d of atom 11", "is": "a metal with a share of the trapped electrons", "neighbours": "O at 2.27, 2.31, 2.38 and 2.49 Å; nearest metal Ga at 2.88 Å", "from_the_defect_Å": 3.28, "in_the_perfect_film": "O at 2.02, 2.04, 2.05 and 2.08 Å; nearest metal Zn at 2.87 Å", "moved_from_there_Å": 1.98, "s_electrons_gained_in_r²SCAN": 0.28, "initial-state_shift_in_r²SCAN_eV": 0.21, "of_which_the_change_from_the_perfect_film_eV": 0.24, "shift_with_the_hole_eV": {"r²SCAN": -0.77, "LAK": -0.7, "HSE06": -0.92}}], "other_atoms_within_4_Å": {"columns": "the atom (and its neighbours), its distance from the defect in Å, its initial-state shift in r²SCAN, and the change in that from the perfect film, in eV", "rows": ["Zn 68 (4 O and 1 H, was 5 O) 1.85 0.24 0.30", "Ga 34 (4 O, was 5 O) 2.20 0.36 0.36", "O 141 (InGa2Zn) 2.23 0.63 0.00", "Ga 12 (4 O, was 5 O) 2.42 0.16 0.15", "O 94 (InGaZn2) 2.45 -0.37 -0.34", "O 92 (Ga2Zn2) 2.54 0.29 -0.12", "O 152 (Ga3, was Ga3Zn) 2.71 -0.26 -0.20", "O 119 (InGa2Zn) 2.83 0.10 -0.19", "Ga 40 (5 O) 2.85 -0.12 -0.22", "O 131 (InGa2Zn) 2.87 -0.21 -0.07", "O 163 (InGa2) 2.95 0.11 -0.15", "O 147 (In2Ga, was InGa2) 3.01 -0.05 -0.03", "O 127 (Ga2Zn, was Ga2Zn2) 3.30 -0.01 -0.02", "O 99 (InGaZn) 3.62 -0.55 0.02", "Zn 71 (5 O, was 4 O) 3.62 0.31 -0.07", "O 117 (GaZn2) 3.64 -0.14 0.09", "Ga 30 (5 O) 3.66 -0.17 -0.21", "In 7 (6 O, was 5 O) 3.83 0.41 0.09", "O 150 (Ga2Zn) 3.97 -0.13 -0.15", "Zn 67 (4 O) 3.99 -0.02 -0.05"]}, "initial-state_shifts_in_r²SCAN_of_the_cell's_95_O": {"mean_change_from_the_perfect_film_of_the_13_within_4_Å_eV": -0.04, "greatest_eV": {"here": 0.78, "at_the_same_sites_in_the_perfect_film": 0.91}, "number_over_+0.8_eV": {"here": 0, "at_the_same_sites_in_the_perfect_film": 1}}, "rough_addition_to_the_shifts_beside_the_defect_if_it_were_alone,_with_no_background_or_free_carriers,_as_a_point_charge_in_the_film's_calculated_static_permittivity_eV": -0.23, "mean_seconds_for_one_hole_on_16_vCPUs,_with_the_last_two_starting_from_r²SCAN's_orbitals": {"the start in PBEsol": 302, "r²SCAN": 496, "LAK": 438, "HSE06": 2663}, "run_times": ["r²SCAN ground state, with core levels and field gradients, in VASP, 2 runs (168 atoms): 449 to 778 s each on 16 vCPUs (AMD EPYC, Intel Xeon).", "single points with a core hole in r²SCAN, then LAK, then HSE06, in VASP, 3 runs (168 atoms): 3,342 to 4,287 s each on 16 vCPUs (Intel Xeon).", "LAK ground state, with core levels and field gradients, in VASP (168 atoms): 839 s on 16 vCPUs (AMD EPYC).", "HSE06 ground state, with core levels and field gradients, in VASP (168 atoms): 3,639 s on 16 vCPUs (AMD EPYC)."]}